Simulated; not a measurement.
{"formula": "C6HF3N4", "space_group": "P2_12_12_1", "property": "spin–orbit splittings at the band edges", "method": {"name": "r²SCAN with spin–orbit coupling", "program": "dft", "known_error": "In our tests on 11 semiconductors with no atom heavier than tellurium, r²SCAN's split-off energies were typically 5% under the measured ones (in Carrier and Wei, arXiv:cond-mat/0403409), while its gaps are usually too narrow, and its spin splittings have had only one test against measurement (Sakano et al., arXiv:1205.3005)."}, "notes": ["The bands, and so the gap, were made self-consistent with spin–orbit coupling, with no atom moved.", "Coordinates of k are in the reciprocal axes of the conventional cell.", "The remaining notes are on the crystal's structure and ground state.", "In a crystal of molecules, the gap in r²SCAN+rVV10 was typically 35 to 45% narrower than by G₀W₀ in our tests."], "values": {"r²SCAN_gap_without_the_coupling_eV": 3.6, "r²SCAN_gap_with_the_coupling_eV": 3.6, "valence_top_at": "Γ", "conduction_bottom_at": "near k = (0, 0.42, 0)", "valence_spin_splitting_meV": 0, "valence_spin_splitting_coefficient_α_eV_Å": "under 0.05", "conduction_spin_splitting_meV": 0}, "structure": {"cell": {"a": 6.168, "b": 7.752, "c": 14.514}, "sites": [["C", "4a", 0.0648, 0.0677, 0.29], ["C", "4a", 0.0855, 0.4808, 0.0832], ["C", "4a", 0.0903, 0.3254, 0.5936], ["C", "4a", 0.1209, 0.3853, 0.0027], ["C", "4a", 0.2088, 0.6099, 0.1247], ["C", "4a", 0.2315, 0.0878, 0.2157], ["H", "4a", 0.2069, 0.8654, 0.3711], ["N", "4a", 0.0775, 0.7771, 0.9307], ["N", "4a", 0.0875, 0.956, 0.3601], ["N", "4a", 0.1114, 0.6631, 0.2039], ["N", "4a", 0.1528, 0.3053, 0.9369], ["F", "4a", 0.0992, 0.0155, 0.7312], ["F", "4a", 0.1504, 0.0515, 0.1321], ["F", "4a", 0.1966, 0.7489, 0.7131]], "relaxed_in": "r²SCAN+rVV10", "starting_structure": "a measured one from the Crystallography Open Database"}, "ground_state": {"method": "r²SCAN+rVV10", "program": "dft", "energy_above_hull_meV_per_atom": 300, "magnetic_order": "none"}, "notes_on_the_results": {"notes": ["Without the coupling, neither edge is a threefold level that lies clear of the other bands, so no split-off energy is given.", "Spins at the valence edge: the band's two branches lie within 1 meV of each other. Near Γ they have no splitting that is linear in k, or one with a coefficient under 0.05 eV Å.", "Spins at the conduction edge: the band's two branches lie within 1 meV of each other. The edge lies 0.068 Å⁻¹ from the zone-boundary point k = (0, 0.5, 0), where time reversal makes them meet, and 2.8 meV lower than the band there. That is more than the splitting, so the edge has been moved by something else, and no linear coefficient describes it.", "The remaining notes are on the crystal's structure and ground state.", "Its volume ends 5% smaller than in the measured structure from which it began. The calculation leaves out thermal and zero-point expansion."]}, "run_times": {"this_property": ["r²SCAN single point (56 atoms, 18 k-points): 67 s on 4 vCPUs (Intel Xeon).", "r²SCAN single point (56 atoms, 60 k-points): 25 s on 16 vCPUs (Intel Xeon).", "r²SCAN single point with band energies, 3 runs (56 atoms, 18 k-points): from 19 s (bands at 8 k-points) to 42 s (bands at 7 k-points) on 16 vCPUs (Intel Xeon), summing to 1.7 min.", "r²SCAN+SOC single point with band energies (56 atoms, 18 k-points, with a search for the band edges over many further k-points): 4.7 min on 16 vCPUs (Intel Xeon).", "Together these used 1.9 vCPU-hours."]}}